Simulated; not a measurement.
{"formula": "Ti6Pd5Cu", "space_group": "Immm", "property": "Bader charges", "method": {"name": "r²SCAN, with Bader's analysis of the density", "program": "our DFT code", "known_error": "In our tests on over 100 crystals, our DFT code's and VASP's mean charges of an element differed by 0.01 e in the median, and by about 0.3 e at most, in perchlorates, where our DFT code's match a calculation with all the electrons."}, "notes": ["Sites are numbered by element in the order of the structure's list, and are given only where an element's atoms differ by 0.05 e or more.", "A Bader charge is not an oxidation state: in a salt it's usually smaller, and in an alloy it also counts how the atoms share the space.", "Our own script averages the atoms' charges, and gives any maximum of the density on a bond between two like atoms of a non-metal or metalloid to those atoms.", "Electrons between the atoms, as in an electride, count as an atom's unless the density has a maximum there.", "The remaining notes are on the crystal's structure and ground state.", "r²SCAN can give a metal moments that are too large, or that the real one lacks, and can choose the wrong order."], "values": {"mean_charges_e": {"Ti": 1.22, "Pd": -1.3, "Cu": -0.84}, "charges_of_unlike_sites_e": {"Pd1": -1.27, "Pd2": -1.24, "Pd3": -1.36}, "mean_basin_volumes_Å3": {"Ti": 10.9, "Pd": 20.2, "Cu": 16.1}}, "structure": {"cell": {"a": 3.965, "b": 7.731, "c": 11.926}, "sites": [["Ti", "4g", 0, 0.2529, 0], ["Ti", "8l", 0, 0.2487, 0.3346], ["Pd", "2b", 0, 0.5, 0.5], ["Pd", "4i", 0, 0, 0.1677], ["Pd", "4j", 0.5, 0, 0.3372], ["Cu", "2c", 0.5, 0.5, 0]], "relaxed_in": "r²SCAN", "starting_structure": "a calculated one from the Alexandria database"}, "ground_state": {"method": "r²SCAN", "program": "our DFT code", "energy_above_hull_meV_per_atom": 47, "magnetic_order": "antiferromagnetic"}, "run_times": {"this_property": ["Our DFT code, r²SCAN single point with Bader charges (24 atoms, 320 k-points, spin-polarised): 94 s on 16 vCPUs (AMD EPYC)."]}}